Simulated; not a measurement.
{"step": "star-C4* → CCC* + C*", "abbreviations": {"star-C4": "three bare carbon atoms around a fourth, C4"}, "face": "γ-TiAl(110)", "about": "Part of a survey of atoms and small clusters of C, B, Si and P, some with N or O, which a precursor or co-reactant might leave in the thermal atomic layer deposition of TiAl on itself. The slab was cut from the crystal at rev-vdW-DF2's lattice (a = 2.808, c = 4.064 Å), and is 8.4 Å thick, with its lowest 57% of atoms held and Al outermost. Its indices are those of the usual four-atom cell, whose a is √2 times that one. In rev-vdW-DF2 it had the lowest surface energy, by only 1 to 3%, of 8 endings of 5 low-index faces that aren't polar, each in its smallest cell, at chemical potentials midway between those of the film's equilibria with its two neighbouring solids. In rev-vdW-DF2's tests of this slab with Cl, CO and an adatom, a finer k-mesh than the energies' moved an energy of adsorption by up to 0.02 eV (1.3%), a wider cell (where the site was the same) by 0.02 eV (1.4%), and more held layers by 0.09 eV (6.0%), where the percentages are of those energies' mean size. The film is taken to be this form of the crystal, though it may grow in another, or be amorphous. The clean slab has no moment in rev-vdW-DF2, but r²SCAN+rVV10 has a magnetic state that is 5 meV an atom lower, which isn't used.", "method": "Plane-wave PAW DFT in our DFT code. rev-vdW-DF2 made the structures and vibrations, from starts that learned potentials proposed, and r²SCAN+rVV10, optB88-vdW and RPBE are single points on those structures. optB88-vdW is close kin to rev-vdW-DF2, so their agreement shows little, and RPBE has no dispersion, so it binds large fragments too weakly. A star marks what is adsorbed. Each fragment is alone in its cell on a clean face, where a film that grows is crowded and rough. Energies are electronic, with no zero-point energy unless they say so. The slab is Al48Ti36, with its lowest 48 atoms held, in a cell of 1.37 nm² by 22.5 Å, with a dipole correction. Its k-mesh is 2×2 shifted for structures and 3×3 for energies, which are extrapolated from a Gaussian smearing of 0.2 eV. Each energy had a search for lower electronic states. rev-vdW-DF2's also tested for a magnet, and the other methods have spin only where it found one. Wavenumbers are with the slab held still, so by the reduced mass the stretch of a bond to one of its atoms is too low, by up to about half where that atom is much the lighter. Reactants and products are each at their lowest found, and apart, from runs that aren't among those timed here. Atoms count as bonded within 1.22 times the sum of their covalent radii plus 0.1 Å, and hollows of different stacking aren't told apart.", "search": "The learned potential PET-MAD began 18 scans and 40 guesses with the bonds half made, and refined the lowest, which it also tried at 24 other places. Another learned potential climbed from 32 copies of the lowest tops. DFT tried 2 of the lowest paths, and a lower one may exist. Moves between sites and conformers are taken to be faster than the step. One calculator jumped between all these structures, which is the likely cause of any warning on its trajectory's energy.", "known_errors": ["Against 15 barriers of small molecules on Ru, Rh, Ir and NiAl, derived from measurements (three are those of functionals that match molecular beams, one of them RPBE), the mean absolute error was 0.41 eV (46% of the mean size) in rev-vdW-DF2, 0.50 (55%) in r²SCAN+rVV10, 0.35 (39%) in optB88-vdW and 0.16 (18%) in RPBE. On average rev-vdW-DF2 put the 7 from the gas 0.56 eV (77%) too low, the 5 splittings on the surface 0.29 eV (31%) too low and the 3 recombinations 0.28 eV (22%) too high. In rev-vdW-DF2, 29 differences between them of over 0.2 eV (0.87 on average) were 58% off, and 86% had the right sign. So rev-vdW-DF2 missed our pass mark (0.2 eV and 25%, with differences under 50% off and 85% right in sign). RPBE met it. Trends between faces are barely tested. No measured case had a halogen, a precursor or a large ligand, or was on Mo or a silicide.", "No measured case had B, Si, P, a bare cluster or a C–C scission, and the error in an energy of formation grows with each atom.", "A random 162 steps were searched again on PET-MAD alone, about three times as hard and from another seed. In rev-vdW-DF2 its top was over 0.1 eV lower (about 14% of a typical barrier) in 24, and that much higher in 11. Only 10 of the lower ones were converged saddles that lead to the products, and those were at most 0.5 eV lower.", "As a test of the program alone, VASP made r²SCAN+rVV10 single points on the same structures for 1099 steps of smaller fragments without spin. Its barriers differed from our DFT code's by a mean 0.004 eV (0.6% of their mean size), and by at most 0.03."], "outcome": "The top is a saddle that was converged on DFT's forces, with a negative curvature along its mode. DFT relaxations from its two sides gave the structures before and after it. Those could stop at 0.05 eV/Å, so either may be a shelf and no true minimum.", "top_above_the_reactants_eV": {"rev-vdW-DF2": 1.11, "r²SCAN+rVV10": 1.15, "optB88-vdW": 1.04, "RPBE": 1.09, "range": "0.11 eV, 10% of their mean size (0.11 eV without RPBE)"}, "reaction_energy_eV": {"rev-vdW-DF2": -0.39, "r²SCAN+rVV10": -0.48, "optB88-vdW": -0.39, "RPBE": -0.4, "range": "0.09 eV, 22% of their mean size (0.09 eV without RPBE)", "signs": "agree"}, "rates": {"about": "By transition-state theory, at kT/h over the highest in free energy of the top and the two sides, with no tunnelling, diffusion or count of equivalent paths. Where two fragments meet, a constant is per site, and is to be multiplied by both coverages. The adsorbate's atoms vibrate harmonically on a rigid slab, with imaginary modes and those under 50 cm⁻¹ raised to that, which understates the entropy of what is loosely bound.", "°C": [200, 300, 400], "forward": {"rev-vdW-DF2_zero_point_change_to_the_top_eV": -0.06, "rev-vdW-DF2_prefactor_over_the_top_at_300_°C_per_s": "1.3e+13", "log10_rate_constant_per_s": {"rev-vdW-DF2": [1.9, 3.9, 5.3], "r²SCAN+rVV10": [1.5, 3.6, 5.0], "optB88-vdW": [2.6, 4.5, 5.9], "RPBE": [2.1, 4.1, 5.5], "range": [1.1, 0.9, 0.9], "range_without_RPBE": [1.1, 0.9, 0.9]}}, "backward": {"rev-vdW-DF2_zero_point_change_to_the_top_eV": 0.0, "rev-vdW-DF2_prefactor_over_the_top_at_300_°C_per_s": "6.5e+12", "log10_rate_constant_per_s": {"rev-vdW-DF2": [-3.2, -0.4, 1.6], "r²SCAN+rVV10": [-4.6, -1.5, 0.6], "optB88-vdW": [-2.4, 0.3, 2.2], "RPBE": [-3.0, -0.2, 1.7], "range": [2.2, 1.8, 1.6], "range_without_RPBE": [2.2, 1.8, 1.6]}}}, "in_rev-vdW-DF2": {"apart": {"star-C4*": "C to 2 Al and 2 Ti (×3); C to 2 Al and 1 Ti", "C*": "C to 2 Al and 2 Ti", "CCC*": "C to 2 Al and 2 Ti (×2); C to 2 Al and 1 Ti"}, "along_the_path": {"before": {"eV_against_the_top_on_the_structures_mesh": -1.1, "parting_C2–C4_Å": 1.47, "bonded": "C to 2 Al and 2 Ti (×3); C to 2 Al and 1 Ti"}, "top": {"eV_against_the_top_on_the_structures_mesh": 0.0, "parting_C2–C4_Å": 2.25, "bonded": "C to 2 Al and 2 Ti (×2); C to 2 Al and 1 Ti (×2)"}, "after": {"eV_against_the_top_on_the_structures_mesh": -0.44, "parting_C2–C4_Å": 3.34, "bonded": "C to 2 Al and 2 Ti (×2); C to 2 Al and 1 Ti (×2)"}}, "at_the_top": {"bonds_to_the_slab_Å": {"C1–Al(s)": [2.07, 2.1], "C1–Ti(s)": [2.15, 2.21], "C2–Ti(s)": [2.11], "C2–Al(s)": [2.52, 2.53], "C3–Al(s)": [2.08, 2.1], "C3–Ti(s)": [2.15, 2.21], "C4–Al(s)": [1.9, 1.9], "C4–Ti(s)": [1.96]}, "own_bonds_Å": {"C1–C2": 1.38, "C2–C3": 1.38}, "bader_charge_e": -5.29, "bader_charges_e": {"C1": -1.47, "C2": -0.36, "C3": -1.46, "C4": -2.0}, "work_function_eV": {"clean": 4.29, "with_it": 4.28}, "d_band_centre_of_the_bonded_atoms_when_clean_eV": 1.13, "largest_move_of_a_slab_atom_Å": 0.53, "wavenumbers_cm-1": "356i 297 355 385 442 473 524 546 619 792 1015 1416", "structure_Å": "C1 0.00 0.00 0.32; C2 -0.31 -1.31 0.65; C3 -0.01 -2.61 0.32; C4 -2.56 -1.30 0.55; Ti(s) -0.21 -1.31 -1.46; Ti(s) -0.04 1.50 -1.21; Al(s) 2.06 0.12 0.11; Al(s) -2.04 0.51 0.33; Al(s) -2.05 -3.11 0.34; Ti(s) -0.07 -4.11 -1.22; Al(s) 2.06 -2.75 0.11; Ti(s) -3.83 -1.30 -0.95"}}, "run_times": ["a search for a fragment's poses with the learned potential PET-MAD (88 atoms): 921 s on 16 vCPUs (Intel Xeon).", "a search for a step's saddles with the learned potential PET-MAD (88 atoms): 768 s on 16 vCPUs (AMD EPYC).", "rev-vdW-DF2 search for a saddle and its ends in our DFT code, with the learned potential PET-MAD choosing the steps (88 atoms): 513 s on 16 vCPUs (AMD EPYC).", "rev-vdW-DF2 relaxation of a slab in our DFT code (84 atoms): 24 s on 16 vCPUs (AMD EPYC).", "rev-vdW-DF2 single point on a slab in our DFT code, with a search for lower electronic states, 3 runs (84 to 88 atoms): 16 to 310 s each on 16 vCPUs (AMD EPYC).", "r²SCAN+rVV10 single point on a slab in our DFT code, with a search for lower electronic states, 2 runs (84 to 88 atoms): 80 to 116 s each on 16 vCPUs (AMD EPYC).", "optB88-vdW single point on a slab in our DFT code, with a search for lower electronic states, 2 runs (84 to 88 atoms): 35 to 47 s each on 16 vCPUs (AMD EPYC).", "RPBE single point on a slab in our DFT code, with a search for lower electronic states, 2 runs (84 to 88 atoms): 23 to 39 s each on 16 vCPUs (AMD EPYC).", "searches for saddles and their ends with a learned potential, and not DFT (88 atoms): 25 s on one shared H100.", "rev-vdW-DF2 force constants of an adsorbate by finite differences in our DFT code (88 atoms): 324 s on 16 vCPUs (AMD EPYC)."]}